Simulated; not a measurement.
{"formula": "BaInIrO6", "space_group": "P312", "property": "magnetic ground state among collinear orders", "method": {"name": "r²SCAN", "program": "dft", "known_error": "On oxides and halides that come out as metals without a U in our tests, it told rightly whether a magnet has a net moment or is an antiferromagnet in 25 of 44, and gave moments to 32 of 38 that have no magnetic order. Its competing phases and elements may have used any of our builds. Put on one zero, their energies agreed within 0.13 meV per atom in nine of ten, but about one magnetic run in fifty ended in another state."}, "notes": ["The moments are spins alone, and a site's is that within a sphere whose radius is about 0.4 of its atom's shortest bond. That holds only a third to three quarters of a 4d or 5d ion's spin.", "The values with spin–orbit coupling rest on a further run, with no atom moved and the spins started along c. All the others leave it out.", "Without a U, r²SCAN can turn an insulating oxide or halide with moments into a metal.", "The magnetic orders were compared without spin–orbit coupling, which is strong on Ir, and can change which is lowest.", "r²SCAN can give a metal moments that are too large, or that the real one lacks, and can choose the wrong order."], "caution": "Some of these results are doubtful; see the notes after them.", "values": {"magnetic_order": "antiferromagnetic", "kind_of_order_is_decided_in_this_method": true, "net_moment_μB_per_formula_unit": 0.0, "site_moments_μB": {"Ir": [0.7, -0.7], "O": [0.13, -0.13, 0.07, -0.07]}, "with_spin_orbit": {"sizes_of_spin_moments_μB": {"Ir": 0.63}}, "without_it_on_the_same_k_points": {"sizes_of_spin_moments_μB": {"Ir": 0.7}}, "list_of_orders": [{"order": "the ground state's order (spins opposed in 2/3 of the Ir–Ir pairs at 5.46 Å and all at 5.58 Å)", "energy_meV_per_magnetic_atom": -1.6}, {"order": "parallel spins", "energy_meV_per_magnetic_atom": 0}, {"order": "spins opposed in 2/3 of the Ir–Ir pairs at 5.46 Å and none at 5.58 Å", "energy_meV_per_magnetic_atom": 6.7}, {"order": "spins opposed in none of the Ir–Ir pairs at 5.46 Å and all at 5.58 Å", "energy_meV_per_magnetic_atom": 13.3}]}, "structure": {"cell": {"a": 5.464, "c": 5.582}, "sites": [["Ba", "1a", 0, 0, 0], ["In", "1d", "1/3", "2/3", 0.5], ["Ir", "1f", "2/3", "1/3", 0.5], ["O", "6l", 0.4004, 0.0349, 0.6965]], "relaxed_in": "r²SCAN", "starting_structure": "a calculated one from the Alexandria database"}, "ground_state": {"method": "r²SCAN", "program": "dft", "energy_above_hull_meV_per_atom": 123}, "notes_on_the_results": {"notes": ["By their coarse meshes of k-points, the list's energies can be several meV off.", "Spins are opposed in 2/3 of the Ir–Ir pairs at 5.46 Å and in all at 5.58 Å. The spins form alternating (101) layers, 3.6 Å apart.", "This is the lowest state found from seven collinear starts. The list's distances and energies, per Ir, are from rougher runs with fewer k-points, on the structure relaxed from parallel spins. With the two compared states relaxed and with the full k-points, this state lies 4.5 meV per Ir below parallel spins. The list leaves out the state without moments, which lies at +181.", "In its magnetic order, a distortion strains the crystal by up to 0.5% and shifts atoms by up to 0.03 Å, which is averaged out in the structure that is given.", "Spin–orbit coupling takes the ground state's density of states at the Fermi level from 0.62 to 0.40 per eV per atom. So large a change may come from a sharp peak, and is then unreliable."]}}